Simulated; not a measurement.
{"formula": "CoI2", "space_group": "P-3m1", "property": "each d shell's own U and V, and the gap and moments with them", "method": {"name": "linear response for U and V, starting from the crystal as relaxed in r²SCAN+U+rVV10 (U = 2.3 eV on Co)", "program": "dft", "settings": {"element": "Co"}, "run_in": "PBEsol+U+V", "as_run": ["The DFT code calculated U and V by linear response in PBEsol, in the ground state's magnetic order and with no atom moved, and repeated that until they were self-consistent."], "by_quantity": ["band gap, spin moment of Co: PBEsol with its own U and V"], "in_general": "U, the repulsion within a d shell, and V, that with the ligands' p shells, come from their occupations' response to shifted levels, self-consistently in PBEsol, on the ground state's structure and magnetic order. A U belongs to its functional and orbitals, here the 2+ ions'. Gaps missed measured ones by 0.7 eV on average. A 3d oxide's valence top can be falsely O p, as in LiCoO₂. The DFT code calculates the states, their responses and each U and V. Our own scripts take means, gaps and orbitals' shares from its outputs, and the middle of any V that it gives only as a range.", "caveats": ["U and V are calculated, but the orbitals on which they act were chosen here partly for giving gaps nearer to some measured ones, perhaps including this crystal's."]}, "notes": ["The DFT code calculated U and V by linear response in PBEsol, in the ground state's magnetic order and with no atom moved, and repeated that until they were self-consistent."], "structure": {"cell": {"a": 4.039, "c": 6.642}, "sites": [["Co", "1a", 0, 0, 0], ["I", "2d", "1/3", "2/3", 0.2357]], "relaxed_in": "r²SCAN+U+rVV10 (U = 2.3 eV on Co)", "starting_structure": "a calculated one from the Materials Project"}, "values": {"mean_U_by_linear_response_in_eV": 5.61, "mean_V_to_the_ligands_by_linear_response_in_eV": 0.0, "band_gap_by_PBEsol+U+V_in_eV": 2.14, "largest_moment_of_an_atom_by_PBEsol+U+V_in_μB": 2.64, "d_share_of_the_valence-band_top_by_PBEsol+U+V_in_%": 4}, "notes_on_the_results": {"notes": ["U: Co 5.61 eV. V: Co–I 0.00 eV at 2.81 Å. Where the d atoms and their ligands form no network in three dimensions, as here, the response fixes U − V much better than either, and V can come out near zero or under it.", "Raising the d levels of one Co atom drives electrons out of its shell at 0.166 per eV with the potential held, and at 0.0835 once the other electrons have responded. U is roughly the difference of those two rates' reciprocals.", "Occupations of the natural d orbitals, out of 1: Co, 7.30 electrons, majority 0.99 × 5 and minority 0.99 × 2, 0.17 × 2, 0.02.", "Band gap: U and V give 2.14 eV, the same U alone gives 2.14 eV, and plain PBEsol gives none.", "Moments within atomic spheres, with U and V, with the same U alone and with neither, in turn: Co 2.64, 2.64 and 2.21 μB.", "Within 0.3 eV of the k-mesh's band edges, the valence band is 95% I p and 4% Co d, and the conduction band 84% Co d and 11% I p. Here d is counted on the 2+ ions' orbitals."]}, "run_times": {"this_calculation": ["PBEsol+U+V self-consistent Hubbard parameters by DFPT with ground states and bands (6 atoms, 9 k-points, 9-point q-mesh, spin-polarised): 2.5 min on 16 vCPUs (Intel Xeon)."]}}